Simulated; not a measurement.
{"formula": "Bi4PdO7", "space_group": "C2/m", "property": "orbital make-up of the electronic states", "method": {"name": "r²SCAN, with Löwdin's projections of the states", "program": "our DFT code", "known_error": "In our tests on 61 crystals, our DFT code and VASP agreed within 0.05 eV on a centre and 1 point on a share nine times in ten, but another choice of orbitals often changes a share by 10 to 60% of itself, and typically moves a centre by 0.1 eV, or by 0.3 for an early metal's d and 0.7 for a metal's p."}, "notes": ["Our DFT code projects the states on free atoms' orbitals, made orthogonal by Löwdin's method, and our own script averages over energy, so counts and shares are approximate.", "A shell's centre is the mean energy of the middle 80% of its filled states, over all its element's atoms, and its marks are the means around their 10% and 90% points. Its count includes its share of the bonds, so a formally empty shell has one too.", "What a shell has below the lowest energy that is counted, as in the 2s bands of N, O and F, is left out, so its count can be short.", "Energies are from the valence-band top, and states are counted down to −12 eV, or −17 for Bi 6s. A shell may have gaps between its marks, so its centre is a mean and needn't be a level. Weight in a distant band can pull a mark far out, and the centre too.", "The shares of the highest filled and the lowest empty state are means over any states that are degenerate with them. Those within 0.3 eV can differ, since a flatter band nearby can outweigh that state.", "The rest of the states lies in shells that aren't named, such as most elements' outer s, or in no orbital, as between the atoms. Most metals' empty p shells aren't projected on, so their neighbours' counts and shares take in part of that weight.", "These states are calculated without spin–orbit coupling, which would split Bi 6p."], "caution": "The crystal's structure or ground state is in some doubt; see the notes after the results.", "values": {"filled_shells": {"Bi 6s": {"electrons_per_atom": 1.8, "centre_eV": -9.18, "lower_mark_eV": -11.0, "upper_mark_eV": -1.7}, "Bi 6p": {"electrons_per_atom": 1.3, "centre_eV": -4.51, "lower_mark_eV": -6.1, "upper_mark_eV": -2.3}, "Pd 4d": {"electrons_per_atom": 8.5, "centre_eV": -2.77, "lower_mark_eV": -5.8, "upper_mark_eV": -0.7}, "O 2p": {"electrons_per_atom": 5.0, "centre_eV": -3.39, "lower_mark_eV": -6.4, "upper_mark_eV": -1.2}}, "shares_within_0.3_eV_of_the_valence_band_top_percent": {"O 2p": 56, "Pd 4d": 32, "Bi 6s": 7, "Bi 6p": 2, "the rest": 2}, "shares_within_0.3_eV_of_the_conduction_band_bottom_percent": {"Pd 4d": 53, "O 2p": 21, "Bi 6p": 8, "Bi 6s": 1, "the rest": 17}, "shares_of_the_highest_filled_state_percent": {"O 2p": 58, "Pd 4d": 32, "Bi 6s": 7, "Bi 6p": 1, "the rest": 2}, "shares_of_the_lowest_empty_state_percent": {"Pd 4d": 56, "O 2p": 16, "Bi 6p": 10, "the rest": 18}}, "structure": {"cell": {"a": 13.112, "b": 4.003, "c": 9.144, "beta": 132.5}, "sites": [["Bi", "4i", 0.247, 0, 0.8342], ["Bi", "4i", 0.421, 0, 0.6198], ["Pd", "2a", 0, 0, 0], ["O", "2b", 0, 0.5, 0], ["O", "4i", 0.0663, 0, 0.8527], ["O", "4i", 0.2034, 0, 0.5627], ["O", "4i", 0.3672, 0, 0.3132]], "relaxed_in": "r²SCAN", "starting_structure": "a calculated one from the Open Quantum Materials Database"}, "ground_state": {"method": "r²SCAN", "program": "our DFT code", "energy_above_hull_meV_per_atom": 100, "magnetic_order": "none"}, "notes_on_the_results": {"notes": ["The remaining notes are on the crystal's structure and ground state.", "In r²SCAN, a gap as narrow as this crystal's is often half the real one, or less."]}, "run_times": {"this_property": ["Our DFT code, r²SCAN single point with density of states (12 atoms, 8×8×8 k-mesh, 15×15×15 k-mesh for the density of states): 71 s on 16 vCPUs (AMD EPYC)."]}}